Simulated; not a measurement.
{"formula": "PtSbP", "space_group": "P2_13", "property": "band gap", "method": {"name": "HSE06, without phonons or spin–orbit coupling, but for the values that name the coupling", "program": "dft", "known_error": "In our tests on nine compounds of Pd, Pt or Ir without moments, none an oxide, fluoride or chloride, HSE06 missed the measured gap by 0.3 eV on average, either way."}, "notes": ["HSE06's band edges were sought on its k-mesh, at points where the ground state's bands lie at or near their edges, and where its own levels pointed to a narrower gap. So a place that symmetry doesn't fix is usually taken from those bands, and is only rough.", "The change that spin–orbit coupling makes to the gap is from HSE06 made self-consistent with it.", "Coordinates of k are in the reciprocal axes of the conventional cell."], "values": {"band_gap_eV": 0.72, "gap_type": "indirect", "valence_top_at": "near k = (0.36, 0, 0.33)", "conduction_bottom_at": "near k = (0.5, 0.49, 0.49)", "least_direct_gap_eV": 1.16, "least_direct_gap_at": "near k = (0.24, 0, 0)", "band_gap_with_spin_orbit_eV": 0.7, "least_direct_gap_with_spin_orbit_eV": 1.17}, "structure": {"cell": {"a": 6.119}, "sites": [["Pt", "4a", 0.0178, 0.0178, 0.0178], ["Sb", "4a", 0.3817, 0.3817, 0.3817], ["P", "4a", 0.6184, 0.6184, 0.6184]], "relaxed_in": "r²SCAN", "starting_structure": "a calculated one from the Alexandria database"}, "ground_state": {"method": "r²SCAN", "program": "dft", "energy_above_hull_meV_per_atom": 83, "band_gap_eV": 0.47, "band_gap_with_spin_orbit_eV": 0.44, "magnetic_order": "none"}, "run_times": {"this_property": ["HSE06 single point with band energies, 2 runs (12 atoms, bands at 3 k-points): 21 s (3×3×3 k-mesh) and 48 s (5×5×5 k-mesh) on 16 vCPUs (AMD EPYC).", "HSE06+SOC single point with band energies (12 atoms, 3×3×3 k-mesh, bands at 3 k-points): 88 s on 32 vCPUs (AMD EPYC).", "Together these used 65 vCPU-minutes."]}}